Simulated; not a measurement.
{"formula": "GaMoO2", "space_group": "P2/c", "property": "a calculation that gave no result", "of": {"calculation": "magnetocrystalline anisotropy", "settings": {"functional": "r2SCAN", "self-consistent": false}}, "method": {"name": "magnetocrystalline anisotropy, for the crystal as relaxed in r²SCAN+U (U = 2.7 eV on Mo)", "program": "dft"}, "notes": ["The remaining notes are on the crystal's structure and ground state.", "A non-collinear magnetic order, of which none was calculated, may be lower.", "r²SCAN+U can choose the wrong magnetic order, or give one to a crystal that really has none."], "caution": "The crystal's structure or ground state is in some doubt; see the notes after the results.", "structure": {"cell": {"a": 6.476, "b": 3.204, "c": 5.361, "beta": 105.86}, "sites": [["Ga", "2e", 0, 0.0885, 0.25], ["Mo", "2f", 0.5, 0.7282, 0.25], ["O", "4g", 0.3211, 0.2316, 0.3544]], "relaxed_in": "r²SCAN+U (U = 2.7 eV on Mo)", "starting_structure": "a calculated one from the Alexandria database"}, "ground_state": {"method": "r²SCAN+U", "program": "dft", "energy_above_hull_meV_per_atom": 284, "magnetic_order": "antiferromagnetic"}, "notes_on_the_results": {"notes": ["The anisotropy is not settled, since the spins' response to spin–orbit coupling could not be solved.", "The remaining notes are on the crystal's structure and ground state.", "The crystal's relaxation began in space group R-3m with 4 atoms in the primitive cell, and didn't keep that symmetry.", "The lowest calculated mixture of competing phases rests on the fitted energy of Mo, with which that metal's compounds are usually off by 0.1 eV for each of its atoms, and seldom by over 0.3. Alloys and other metal-rich compounds of Mo are left out in r²SCAN+U, and one of them might lower the mixture.", "The crystal comes out as a metal with its U, which suits insulators: a U favours moments, and an order of charges or orbitals that would open a gap can be missed.", "A U works against bonds between atoms of Mo or W, and favours moments in their place: in our tests with r²SCAN, it removed the pairs of MoO₂'s measured structure, and took the real La₂Mo₂O₇ from 9 to 67 meV per atom above the hull. Here such atoms have moments and lie near enough to bond, so those moments, the structure and any gap may be false, and the crystal may seem more stable than it is."]}, "run_times": {"this_calculation": ["r²SCAN single point with force-theorem magnetic anisotropy, stopped by an error (16 atoms, 189 k-points, spin-polarised): 37 s on 16 vCPUs (AMD EPYC)."]}}